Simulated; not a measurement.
{"formula": "LuAlO3", "space_group": "Cmcm", "property": "band gap", "method": {"name": "HSE06, without phonons or spin–orbit coupling, but for the values that name the coupling", "program": "dft", "known_error": "In our tests on crystals other than halides to which it gave 4 to 6 eV, HSE06 missed 14 measured band gaps by 0.4 eV on average, nearly always too narrow, and 28 edges of absorption by as much, either way."}, "caution": "The crystal's structure or ground state is in some doubt; see the notes after the results.", "values": {"band_gap_eV": 5.26, "gap_type": "direct", "valence_top_at": "Γ", "conduction_bottom_at": "Γ", "least_direct_gap_eV": 5.26, "band_gap_with_spin_orbit_eV": 5.2}, "structure": {"cell": {"a": 11.059, "b": 6.355, "c": 10.317}, "sites": [["Lu", "4a", 0, 0, 0], ["Lu", "8e", 0.3323, 0, 0], ["Al", "4c", 0, 0.3804, 0.25], ["Al", "8g", 0.1397, 0.8063, 0.25], ["O", "4c", 0, 0.9461, 0.25], ["O", "8f", 0, 0.3169, 0.0831], ["O", "8g", 0.1361, 0.5272, 0.25], ["O", "16h", 0.1758, 0.1574, 0.5875]], "relaxed_in": "r²SCAN", "starting_structure": "a calculated one from the Materials Project"}, "ground_state": {"method": "r²SCAN", "program": "dft", "energy_above_hull_meV_per_atom": 112, "band_gap_eV": 4.13, "magnetic_order": "none"}, "notes_on_the_results": {"notes": ["The gap with spin–orbit coupling is HSE06's, less the 0.06 eV that the coupling takes from the gap in r²SCAN on this structure.", "The remaining notes are on the crystal's structure and ground state.", "Started from a learned potential's guess instead, DFT relaxes the crystal into another form, with space group P6_3/mmc and 11.29 Å³ per atom, which is 29 meV per atom lower.", "Another structure of this formula, one from the Materials Project in space group Pnma, lies 104 meV per atom below the crystal."]}, "run_times": {"this_property": ["HSE06 single point with band energies (30 atoms, 18 k-points, bands at 4 k-points): 33 s on 16 vCPUs (AMD EPYC).", "r²SCAN+SOC single point with band energies (30 atoms, 24 k-points, with a search for the band edges over many further k-points): 17 s on 16 vCPUs (AMD EPYC).", "Together these used 13 vCPU-minutes.", "Of these, the runs added for a study of the band edges with spin–orbit coupling (methods run: r²SCAN+SOC) used 4.5 vCPU-minutes.", "A calculation may also rest on runs that weren't added for it."]}}